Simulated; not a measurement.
{"formula": "CoPt", "space_group": "Cmcm", "property": "relaxed structure and formation energy", "method": {"name": "r²SCAN", "program": "our DFT code", "known_error": "On magnetic metals in our tests, it missed measured formation enthalpies by 0.08 eV per atom and volumes by 2% on average. Its competing phases and elements may have used any of our builds. Put on one zero, their energies agreed within 0.13 meV per atom in nine of ten, but about one magnetic run in fifty ended in another state."}, "notes": ["A learned potential took the relaxation's first steps, and DFT finished it. No distortion of lower symmetry was looked for, except any that an order of spins or orbitals brings, so the crystal may be unstable against one.", "The values with spin–orbit coupling rest on a further run, with no atom moved and the spins started along c. All the others leave it out. In our tests on six compounds, our DFT code and VASP differed by 0.01 eV per atom on average in the coupling's effect on the formation energy.", "The hull is built from a list of measured and predicted phases of these elements, in the same method. Most of those were relaxed by a learned potential and then loosely by DFT, which in a few left the potential's cell as it was.", "In our tests the cohesive energies of 22 transition metals missed by 0.4 eV per atom on average, and a compound carries its elements' errors in proportion.", "The states at the Fermi level are averaged over about 0.1 eV.", "The formation energy is relative to ferromagnetic fcc Co (lower in r²SCAN than its usual form) and fcc Pt.", "r²SCAN puts the magnetic metals Cr, Fe and Co too low in energy beside many of their compounds, so one that has been made can seem unstable, most of all where that element is among its competing phases. In our tests, the formation energies of CoSb, Co₂P, Zr₂Co, HfCo₂, FeGe, FeSi and Cr₃Si lay about 0.1 to 0.2 eV per atom above measured ones, but those of Pt's alloys with Cr or Fe (CrPt₃, FePt, FePt₃ and Fe₃Pt) lay about as far below.", "r²SCAN can give a metal moments that are too large, or that the real one lacks, and can choose the wrong order."], "structure": {"cell": {"a": 2.682, "b": 9.805, "c": 4.053}, "sites": [["Co", "4c", 0, 0.0648, 0.25], ["Pt", "4c", 0, 0.3307, 0.25]], "relaxed_in": "r²SCAN", "before_relaxation": {"source": "a calculated one from the Alexandria database", "space_group": "Cmcm", "cell": {"a": 2.691, "b": 9.863, "c": 4.08}, "sites": [["Co", "4c", 0, 0.0646, 0.25], ["Pt", "4c", 0, 0.3306, 0.25]]}}, "values": {"formation_energy_eV_per_atom": -0.114, "energy_above_hull_meV_per_atom": 24, "cohesive_energy_eV_per_atom": 5.32, "band_gap_eV": 0.0, "states_at_fermi_level_per_eV_per_atom": 0.61, "unenhanced_sommerfeld_coefficient_mJ_per_K2_per_mol_of_atoms": 1.43, "density_g_per_cm3": 15.83, "volume_Å3_per_atom": 13.33, "magnetic_order": "ferromagnetic", "kind_of_order_is_decided_in_this_method": true, "net_moment_μB_per_formula_unit": 2.5, "formation_energy_with_spin_orbit_eV_per_atom": -0.101, "band_gap_with_spin_orbit_eV": 0.0, "states_at_fermi_level_with_spin_orbit_per_eV_per_atom": 0.63, "dimensions_of_bonding": 3, "is_polar": false, "nearest_neighbours_Å": {"Co–Co": 2.39, "Co–Pt": 2.61}, "neighbours": {"Co": "4 Co (2 at 2.39 and 2 at 2.68 Å) and 7 Pt (1 at 2.61, 4 at 2.64 and 2 at 2.66 Å)", "Pt": "7 Co (1 at 2.61, 4 at 2.64 and 2 at 2.66 Å) and 6 Pt (2 at 2.68 and 4 at 2.90 Å)"}, "lowest_mixture_of_other_formulas": [{"formula": "CoPt2", "space_group": "I4/mmm", "share_of_atoms": 0.6, "formation_energy_eV_per_atom": -0.152, "structure_is_from": "Alexandria"}, {"formula": "Co3Pt", "space_group": "P6_3/mmc", "share_of_atoms": 0.4, "formation_energy_eV_per_atom": -0.117, "structure_is_from": "the Materials Project"}], "energy_above_that_mixture_meV_per_atom": 24}, "measured": ["Measured on CoPt (P4/mmm): band gap 0 eV (metallic, no gap).", "Measured on CoPt (P4/mmm): density 15.7 g/cm³ (permanent-magnet alloy, 76.7 wt% Pt).", "Measured on PtCo (phase not stated): density 15.74 g/cm³ (annealed, partially ordered).", "Measured on CoPt (P4/mmm): formation enthalpy -26.8 kJ/mol (ordered).", "Measured on CoPt (P4/mmm): formation enthalpy -25 kJ/mol (thermochemical compilation).", "Measured on CoPt (P4/mmm): formation enthalpy -25 kJ/mol, or -0.13 eV/atom (thermochemical compilation).", "Measured on CoPt (tetragonal, P4/mmm): saturation moment per atom 1.18 μB (low temperature).", "Measured on CoPt (L1_0, P4/mmm): saturation moment per atom 0.95 μB (sample only partially ordered, neutron diffraction).", "Measured on CoPt (CuAu type, P4/mmm): saturation moment per atom 1 μB (0 K, ordered state).", "Measured on CoPt (P4/mmm): volume 13.34 Å³/atom (diffraction)."], "notes_on_the_results": {"notes": ["Another structure of this formula, a measured one (COD 1525472) in space group P4/mmm, lies 22 meV per atom below the crystal. That structure has a formation energy of −0.136 eV per atom and 13.3 Å³ per atom, and is listed with 2 atoms in its primitive cell. On its own mesh of k-points, that structure's gap is zero in r²SCAN."]}, "run_times": {"relaxation_and_ground_state": ["The learned potential PET-OMat, first guess at the structure, which DFT may not use (4 atoms): 7 s on 4 vCPUs (Intel Xeon).", "Our DFT code, r²SCAN single point, 9 runs: from 7 s (4 atoms, 162 k-points, spin-polarised) to 26 s (4 atoms, 864 k-points, spin-polarised, light settings) on 4 vCPUs (AMD EPYC), summing to 2.2 min.", "Our DFT code, r²SCAN single point, 7 runs (spin-polarised): from 8 s (8 atoms, 400 k-points, light settings) to 29 s (16 atoms, 200 k-points, light settings) on 16 vCPUs (AMD EPYC), summing to 92 s.", "Our DFT code, r²SCAN relaxation, 5 runs (spin-polarised): from 8 s (4 atoms, 756 k-points, 5 steps) to 31 s (8 atoms, 350 k-points, 11 steps) on 16 vCPUs (AMD EPYC), summing to 99 s.", "Our DFT code, r²SCAN single point with band energies (4 atoms, 3,888 k-points, bands at 622 k-points, spin-polarised): 20 s on 16 vCPUs (AMD EPYC).", "Our DFT code, r²SCAN single point with density of states (4 atoms, 3,072 k-points, spin-polarised): 13 s on 16 vCPUs (AMD EPYC).", "Our DFT code, r²SCAN+SOC single point with density of states (4 atoms, 3,072 k-points): 41 s on 16 vCPUs (AMD EPYC).", "Together these used 80 vCPU-minutes."]}}